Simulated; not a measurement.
{"formula": "TaRh3", "space_group": "Pm-3m", "property": "relaxed structure and ground state", "method": {"name": "vdW-DF3-opt2", "program": "VASP 6.6.1", "in_general": "The crystal is relaxed with density functional theory in VASP, a plane-wave PAW code, using vdW-DF3-opt2, a nonlocal van der Waals functional, with spin. DFT starts from a learned potential's guess (PET-MAD or PET-OMat) where that lies near the starting structure, and from the starting structure too where the guess goes far. A few collinear magnetic orders are tried wherever a moment survives, and the relaxation keeps the starting symmetry unless such an order lowers it. All this is at 0 K, for perfectly ordered crystals, without zero-point energy, spin–orbit coupling or a Hubbard U. VASP gives the energies, forces and stresses, and our own optimiser moves the atoms and the cell, with the stress corrected for the finite cutoff."}, "values": {"volume_Å3_per_atom": 14.46, "density_g_per_cm3": 14.06, "formation_energy_eV_per_atom": -0.617, "band_gap_eV": 0.0, "magnetic_order": "none"}, "structure": {"cell": {"a": 3.867}, "sites": [["Ta", "1a", 0, 0, 0], ["Rh", "3c", 0, 0.5, 0.5]], "relaxed_in": "vdW-DF3-opt2", "starting_structure": "a measured one from the Crystallography Open Database", "before_relaxation": {"space_group": "Pm-3m", "cell": {"a": 3.86}, "sites": [["Ta", "1a", 0, 0, 0], ["Rh", "3c", 0, 0.5, 0.5]]}}, "measured": ["Measured at an unlisted temperature: a = 3.860 Å (Transactions of the American Institute of Mining, Metallurgical and Petroleum Engineers 215, 976, 1959; COD 1537859). The relaxed volume is 0.6% larger."], "notes_on_the_results": {"notes": ["Relaxed TaRh₃: space group Pm-3m, 4 atoms in the primitive cell, 14.46 Å³ per atom, 14.06 g/cm³", "Neighbours: Ta has 12 Rh at 2.73 Å [cuboctahedron]. Rh has 4 Ta at 2.73 Å and 8 Rh at 2.73 Å [cuboctahedron]. The shortest Ta–Ta distance is 3.87 Å.", "Formation energy: −0.617 eV per atom, from bcc Ta (space group Im-3m) and fcc Rh (space group Fm-3m).", "Magnetism: no moments. No lower state came from starting with parallel spins.", "Band gap (vdW-DF3-opt2): none, so it is a metal. The density of states at the Fermi level, averaged over about 0.1 eV, is 0.51 per eV per atom."]}, "run_times": {"this_calculation": ["VASP, vdW-DF3-opt2 single point, 3 runs (4 atoms, light settings): from 11 s (500 k-points) to 30 s (500 k-points, spin-polarised) on 16 vCPUs, summing to 64 s.", "The learned potential PET-OMat, finite-difference Hessian to precondition DFT's relaxation, 2 runs (4 atoms): 6 s each on 4 vCPUs (AMD EPYC).", "VASP, vdW-DF3-opt2 relaxation, 2 runs (4 atoms, 3 steps): 78 s (500 k-points) and 2.1 min (2,048 k-points) on 16 vCPUs (AMD EPYC).", "VASP, vdW-DF3-opt2 single point with band energies (4 atoms, 686 k-points, bands at 85 k-points): 33 s on 16 vCPUs (AMD EPYC).", "Together these used 81 vCPU-minutes."]}}